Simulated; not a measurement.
{"formula": "Ca3SeO6", "space_group": "R-3", "property": "electric field gradients and quadrupole couplings", "method": {"name": "r²SCAN", "program": "dft", "known_error": "In our tests on 74 crystals, 83 quadrupole couplings of various elements lay typically 10% from the measured ones, and within 25% four times in five, though small ones can be far off."}, "notes": ["The gradients are for atoms at rest. Vzz is the tensor's principal value of largest size. A coupling is the size of eQVzz/h, for the isotope's tabulated quadrupole moment Q (Stone, IAEA, INDC(NDS)-0833, 2021). A site's number counts its element's sites in the structure's order.", "The remaining notes are on the crystal's structure and ground state.", "The gap in r²SCAN is typically 20 to 30% too narrow, by our tests."], "caution": "Some of these results are doubtful; see the notes after them.", "structure": {"cell": {"a": 9.181, "c": 10.778}, "sites": [["Ca", "18f", 0.0391, 0.2689, 0.2072], ["Se", "3a", 0, 0, 0], ["Se", "3b", 0, 0, 0.5], ["O", "18f", 0.026, 0.1716, 0.9016], ["O", "18f", 0.0264, 0.1768, 0.4063]], "relaxed_in": "r²SCAN", "starting_structure": "a calculated one from the Alexandria database"}, "values": {"sites": {"Ca": {"Vzz_1e21_V_per_m2": -1.7, "asymmetry": 0.97, "isotope": "43Ca", "quadrupole_coupling_size_MHz": 1.68, "highest_NQR_line_MHz": 0.324}, "Se1": {"Vzz_1e21_V_per_m2": 0.28, "asymmetry": 0.0}, "Se2": {"Vzz_1e21_V_per_m2": -0.019, "asymmetry": 0.0}, "O1": {"Vzz_1e21_V_per_m2": 14.9, "asymmetry": 0.05, "Vzz_axis": "towards a neighbouring Se", "isotope": "17O", "quadrupole_coupling_size_MHz": 9.23, "highest_NQR_line_MHz": 2.77}, "O2": {"Vzz_1e21_V_per_m2": 15.1, "asymmetry": 0.06, "Vzz_axis": "towards a neighbouring Se", "isotope": "17O", "quadrupole_coupling_size_MHz": 9.33, "highest_NQR_line_MHz": 2.8}}}, "ground_state": {"method": "r²SCAN", "program": "dft", "energy_above_hull_meV_per_atom": 28, "magnetic_order": "none"}, "notes_on_the_results": {"notes": ["By Löwdin's projections, O1's p orbital along the axis of Vzz holds 1.42 electrons, and the two across it 1.80 each on average; O2's p orbital along the axis of Vzz holds 1.41 electrons, and the two across it 1.80 each on average. These counts move charge from anions to cations, so they compare only between sites with like neighbours, and to about 0.03 electron. In our tests such counts followed large changes of a gradient, but not always those of about 10%.", "Where the asymmetry is near 1, Vzz's sign and axis say little.", "The remaining notes are on the crystal's structure and ground state.", "Another structure of this formula, one built by analogy with a form of Ca₃TeO₆, in space group P2_1/c, lies 18 meV per atom below the crystal."]}, "run_times": {"this_property": ["r²SCAN single point with electric field gradients (20 atoms, 160 k-points): 6 s on 16 vCPUs (AMD EPYC).", "r²SCAN single point (20 atoms, 160 k-points): 8 s on 16 vCPUs (AMD EPYC).", "Together these used 3.7 vCPU-minutes."]}}